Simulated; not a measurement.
{"material": "amorphous Ge₁₁Ga₈Se₈₁", "family": "infrared chalcogenide glasses", "design": {"base": "Se", "second": "Ge", "second_percent": 11, "third": "Ga", "third_percent": 8, "fourth": null, "fourth_percent": 0}, "nominal_atomic_percent": {"Ga": 8.0, "Ge": 11.0, "Se": 81.0}, "method": "One cell of this glass, which learned potentials quenched from the melt and DFT then relaxed. One cell's values scatter about the glass's. The melts were cooled under a load, which was chosen to bring six trial glasses near their measured densities. So fast a quench leaves more disorder than a real glass has, and the composition may really crystallise or unmix. VASP then calculated the cells in r²SCAN+rVV10 at one k-point, without spin. A learned potential proposes how the ions follow a strain or a field, and directions in which it slides are pinned. That can leave one cell's modulus a fifth too high. The moduli are Voigt's averages, an upper bound. Neighbours are counted within 0.4 Å of the sum of their covalent radii but not across four-membered rings, and their means are over the atoms. The mean bond length averages each kind of bond's median. The formation energy is from the elements' crystals and molecules, with no correction. The electrons' responses are plain r²SCAN's. The spectrum is of independent electrons on a finer mesh, with the empty bands raised by HSE06's shift. Tauc's line is fitted where α is 100,000 to 400,000 per cm. The index is at 1550 nm, from that spectrum alone. The index leaves out the defects' absorption, below the Tauc gap or under 0.25 eV in r²SCAN. A nearly gapless cell's index can be a fifth from the others'.", "check_against_measurements": {"summary": "Against measurements on chalcogenide films and glasses, this method's mean error, and its root-mean-square error in a change, were: density 3% low and 4% (32 cases, and 1 with no value); Young's modulus 14% low and 20% (32 cases); index 7% high and 11% (18 cases); dielectric constant κ 4% high and 24% (8 cases, and 2 with no value); Tauc gap 22% low and 29% (27 cases). Over amorphous materials of all sorts, they were 1% high and 2% for 50 bond lengths, and 1% high and 13% for 53 coordination numbers. Between like materials the Tauc gap did no better than predicting no change. There were too few cases to judge dielectric constant κ. No formation energy or thermal conductivity was compared.", "properties": {"density": {"bar": "met", "least_change_taken_as_resolved": "10%"}, "Young's modulus": {"bar": "missed, with an error in a change of 20%, against a bar of 13% and 44% for predicting no change", "least_change_taken_as_resolved": "22%"}, "refractive index": {"bar": "missed, with an error in a change of 11%, against a bar of 3.5% and 22% for predicting no change", "least_change_taken_as_resolved": "13%"}, "mean bond length": {"bar": "missed, with an error in a change of 2.7% among films, against a bar of 2% and 22% for predicting no change", "least_change_taken_as_resolved": "4%"}, "mean coordination number": {"bar": "missed, with an error in a change of 13% (15% among films), against a bar of 10% and 69% for predicting no change", "least_change_taken_as_resolved": "17%"}}, "failed": {"Tauc gap, between like materials": "an error in a change of 29%, against a bar of 9% and 24% for predicting no change"}}, "atoms_in_the_cell": {"Ga": 8, "Ge": 11, "Se": 81}, "density_g_per_cm3": 4.273, "youngs_modulus_gpa": 16.447, "mean_coordination": 2.42, "mean_bond_length_angstrom": 2.383, "formation_energy_ev_per_atom": -0.141, "refractive_index": 2.565, "tauc_gap_ev": 1.586, "bulk_modulus_gpa": 11.0, "shear_modulus_gpa": 6.575, "hse06_gap_between_levels_at_gamma_ev": 0.339, "failures": ["It gave no response to a field. Its gap in r²SCAN is under 0.25 eV, which is too narrow for a finite field."], "structure_from_the_learned_potential": {"cubic_cell_side_angstrom": 14.409, "positions_angstrom": {"Ga": [[7.999, 10.417, 12.01], [4.227, 0.497, 4.086], [6.602, 3.096, 4.85], [4.541, 1.71, 7.575], [8.169, 9.231, 1.046], [11.558, 10.493, 1.329], [7.421, 9.083, 5.241], [6.228, 8.192, 9.704]], "Ge": [[5.376, 11.498, 10.632], [12.981, 12.503, 13.072], [1.517, 1.713, 9.43], [2.338, 12.617, 2.347], [5.623, 6.226, 3.93], [13.986, 6.914, 3.912], [10.058, 11.266, 5.766], [11.32, 1.075, 0.051], [0.29, 13.802, 10.998], [5.298, 8.837, 1.645], [7.691, 1.055, 8.014]], "Se": [[6.605, 10.891, 6.585], [13.056, 2.981, 2.274], [10.762, 11.554, 8.025], [2.934, 7.241, 13.47], [5.6, 5.919, 10.095], [7.581, 5.748, 2.602], [1.056, 12.539, 5.747], [9.407, 8.669, 11.25], [1.463, 4.537, 2.031], [5.777, 14.136, 13.087], [2.512, 7.232, 6.446], [11.885, 5.869, 4.355], [3.786, 11.004, 8.953], [4.755, 9.077, 7.954], [9.247, 0.159, 13.714], [1.187, 9.038, 6.981], [12.53, 4.952, 10.09], [8.066, 11.229, 14.228], [3.422, 4.958, 13.417], [2.681, 7.911, 11.237], [6.59, 3.125, 7.36], [5.692, 9.398, 11.769], [10.404, 5.118, 0.613], [10.8, 6.279, 9.192], [9.349, 0.505, 6.379], [10.789, 2.096, 2.109], [4.082, 13.039, 11.962], [2.566, 14.339, 0.725], [6.9, 10.038, 2.996], [5.783, 14.138, 8.232], [8.206, 0.332, 1.404], [13.495, 8.565, 11.365], [8.537, 4.368, 4.306], [0.322, 6.633, 1.677], [0.628, 6.938, 10.656], [6.697, 7.509, 0.264], [0.9, 1.564, 11.724], [14.126, 2.294, 7.953], [10.284, 4.0, 13.016], [6.402, 2.02, 1.099], [2.962, 1.43, 5.868], [7.599, 12.169, 10.392], [10.285, 12.163, 2.419], [10.932, 7.317, 14.173], [2.14, 10.538, 1.164], [12.325, 13.545, 11.038], [8.888, 1.355, 10.097], [9.835, 8.986, 5.221], [11.594, 10.654, 13.342], [4.518, 4.235, 4.47], [12.21, 2.655, 12.916], [3.21, 1.664, 2.17], [1.445, 13.763, 8.932], [0.308, 12.974, 3.55], [8.022, 12.42, 5.414], [1.428, 3.987, 14.185], [10.311, 8.364, 1.804], [0.857, 12.06, 12.498], [7.655, 5.111, 10.838], [6.0, 1.656, 11.745], [11.096, 1.536, 9.22], [6.587, 0.851, 4.097], [8.485, 8.675, 9.083], [10.626, 2.39, 7.096], [6.798, 3.087, 13.531], [2.42, 10.692, 5.635], [13.681, 10.187, 9.693], [3.866, 7.534, 2.935], [1.033, 5.679, 5.369], [8.976, 4.863, 8.893], [11.568, 12.446, 4.377], [12.852, 3.713, 4.439], [4.191, 12.515, 3.748], [12.15, 9.622, 8.02], [13.948, 4.593, 8.225], [4.344, 10.572, 0.326], [13.704, 9.264, 4.178], [6.399, 7.086, 6.006], [3.45, 2.972, 9.319], [13.742, 9.698, 1.861], [13.172, 14.032, 0.462]]}}, "structure_relaxed_by_dft": {"cubic_cell_side_angstrom": 14.443, "positions_angstrom": {"Ga": [[8.14, 10.527, 12.076], [4.423, 0.464, 4.077], [6.688, 3.136, 4.841], [4.578, 1.695, 7.507], [8.25, 9.147, 1.054], [11.537, 10.355, 1.359], [7.377, 8.976, 5.158], [6.34, 8.401, 9.754]], "Ge": [[5.531, 11.644, 10.691], [12.969, 12.524, 13.255], [1.594, 1.65, 9.463], [2.439, 12.612, 2.482], [5.614, 6.146, 3.761], [13.904, 6.956, 3.988], [10.073, 11.136, 5.695], [11.196, 1.059, 0.204], [0.28, 13.919, 11.203], [5.296, 8.786, 1.535], [7.687, 1.095, 7.953]], "Se": [[6.635, 10.738, 6.63], [12.637, 3.257, 2.238], [10.727, 11.433, 8.0], [3.099, 7.111, 13.396], [5.967, 6.049, 10.248], [7.654, 5.707, 2.544], [0.982, 12.673, 5.878], [9.577, 8.88, 11.02], [1.111, 4.606, 2.025], [5.38, 13.95, 13.57], [2.463, 7.241, 6.166], [11.829, 5.95, 4.603], [3.982, 11.184, 8.949], [4.694, 9.065, 8.13], [9.225, 0.272, 13.54], [1.138, 8.779, 7.3], [12.758, 4.965, 10.029], [8.328, 11.195, 14.325], [3.359, 4.791, 13.582], [2.998, 7.623, 11.103], [6.611, 3.168, 7.315], [5.845, 9.552, 11.85], [9.672, 5.181, 14.363], [11.252, 6.489, 9.161], [9.524, 0.558, 6.521], [10.458, 2.157, 2.15], [4.011, 13.092, 11.863], [2.572, 14.421, 0.829], [6.876, 9.979, 2.939], [5.827, 14.136, 8.077], [7.969, 0.09, 1.052], [13.86, 8.638, 11.276], [8.604, 4.458, 4.34], [0.131, 6.811, 1.713], [0.836, 6.931, 10.477], [6.743, 7.526, 0.131], [1.011, 1.659, 11.771], [14.165, 2.122, 8.038], [10.473, 3.893, 12.626], [6.701, 2.149, 1.359], [3.038, 1.407, 5.759], [7.724, 12.456, 10.663], [10.161, 11.99, 2.4], [10.754, 7.299, 13.951], [2.128, 10.554, 1.295], [12.335, 13.657, 11.255], [8.63, 1.626, 10.121], [9.805, 8.862, 5.136], [11.878, 10.467, 13.417], [4.563, 4.118, 4.284], [12.356, 2.655, 13.28], [3.497, 1.67, 2.078], [1.462, 13.696, 9.141], [0.372, 13.005, 3.62], [8.052, 12.35, 5.593], [1.217, 4.051, 14.209], [10.376, 8.135, 1.712], [0.861, 12.254, 12.772], [8.123, 5.414, 10.794], [5.56, 1.478, 12.287], [10.877, 1.93, 9.456], [6.793, 0.886, 4.018], [8.554, 8.951, 8.927], [10.625, 2.537, 7.199], [6.734, 3.05, 13.598], [2.161, 10.715, 6.174], [13.849, 10.358, 9.69], [3.846, 7.357, 2.669], [0.996, 5.617, 5.28], [9.187, 5.427, 8.698], [11.516, 12.388, 4.306], [12.701, 3.756, 4.507], [4.359, 12.534, 3.756], [12.356, 9.712, 7.972], [14.053, 4.447, 8.085], [4.225, 10.464, 0.221], [13.665, 9.288, 4.386], [6.212, 7.047, 5.872], [3.528, 2.912, 9.299], [13.737, 9.792, 2.083], [12.941, 13.947, 0.709]]}}, "run_times": ["melt and quench on a learned NEP in LAMMPS, and an anneal on PET-MAD-S 1.6, 6 runs (100 atoms): 646 to 828 s each on 4 vCPUs (AMD EPYC).", "r²SCAN+rVV10 relaxation in VASP, 6 runs (100 atoms): 755 to 2,524 s each on 16 vCPUs (AMD EPYC, Intel Xeon).", "r²SCAN response to a field in VASP (100 atoms): 3,134 s on 16 vCPUs (AMD EPYC).", "r²SCAN+rVV10 force constants in VASP (100 atoms): 567 s on 16 vCPUs (Intel Xeon).", "r²SCAN+rVV10 elastic constants in VASP, 6 runs (100 atoms): 908 to 1,499 s each on 16 vCPUs (AMD EPYC, Intel Xeon).", "HSE06 levels in VASP, 4 runs (100 atoms): 271 to 1,438 s each on 16 vCPUs (AMD EPYC, Intel Xeon).", "r²SCAN optical spectrum in VASP, 4 runs (100 atoms): 510 to 625 s each on 16 vCPUs (AMD EPYC, Intel Xeon).", "r²SCAN response to a field in VASP, with no result, 3 runs: 99 to 123 s each on 16 vCPUs (AMD EPYC, Intel Xeon)."]}